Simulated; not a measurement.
{"conductor": "Ta (bcc)", "boundary": "Σ57 (558)[1-10] symmetric tilt boundary", "disorientation_deg": 61.1, "series": ["The resistance of grain boundaries in Ta (bcc): symmetric tilt about [1-10]", "The resistance of the Σ57 (558)[1-10] symmetric tilt boundary in cubic conductors"], "method": "Landauer transmission at zero bias between two semi-infinite perfect crystals, from plane-wave PAW DFT in our DFT code, in r²SCAN, PBEsol, LAK (the meta-GGA of Lebeda, Aschebrock and Kümmel) and PBEsol+SOC (with spin–orbit coupling), all on one structure. The junction's potential comes from a slab of 178 atoms, with about 15 Å or more of each crystal, k-points that span 38 Å or more, a Gaussian smearing of 0.1 eV and no search for lower electronic states. Each crystal's potential comes from a bulk run of its own. The plane waves fade out smoothly around 330 eV in r²SCAN, 300 eV in PBEsol, 570 eV in LAK and 300 eV in PBEsol+SOC. The conductance per area, G, is averaged over the electrons' energies at 300 K, with the atoms at rest, and is summed over 199 inequivalent k-points in r²SCAN, which the program refined. With G₁ and G₂ the perfect crystals' ballistic conductances, the specific resistance is 1/G − (1/G₁ + 1/G₂)/2, a formula that takes the arriving electrons' directions to be randomised. 1 fΩ m² is 10⁻¹⁵ Ω m². In r²SCAN, PBEsol, LAK and PBEsol+SOC we left out the program's second self-consistent run, at 300 K and on refined k-points.", "structure_found_by": "The clean boundary is flat, ordered and at 0 K. 3,116 trials on interatomic potentials, ranked by the learned potential PET-MAD, proposed its forms. r²SCAN relaxed the best in a periodic bicrystal, whose boundaries are about 14 Å apart, and this is the lowest that ended soundly, or the simplest that ties with it. It was then set between two perfect crystals at r²SCAN's lattice, which were held at the offset of that bicrystal's grains, and r²SCAN relaxed the 25 Å between them again, in a slab with about 7 Å or more of each.", "tests": "On 15 ordered grain boundaries in 11 conductors, 25 Å of each crystal in the slab changed the resistance by at most 0.5%. Relaxing a region about 10 Å thicker around each of those boundaries changed its resistance by at most 2%. As a second code, SIESTA with TBtrans repeated 200 of our smaller ordered boundaries in PBEsol, on the same structures and by the same formula. Of those, 95 had a guest, and 183 were drawn at random. It gave no result on 2 more. Our DFT code's whole resistance differed from SIESTA's by a median 1.3%, and by at most 20%.", "lab_check": "This method missed its lab check. As a share of what measured polycrystals show for each boundary crossed, which is itself uncertain by up to twofold, the median resistance of clean coincidence boundaries was about 90% in Al, 20% in Cu and 20% in Ni. Against less certain measurements it was about 50% in Au and 80% in Mo. Aluminium's coherent twin resisted 9 times as much as in its one measurement, in each of two programs. Earlier studies by this method missed too, as real boundaries in bulk metals resisted more than the calculated ones.", "doubts": ["Some of these results are doubtful; see the notes after them."], "results": {"r²SCAN": {"specific_resistance_fOhm_m2": 0.586, "conductance_per_fOhm_m2": 0.857, "perfect_crystal's_ballistic_conductance_per_fOhm_m2": 1.72, "percent_of_channels_reflected": 50.2, "program's_estimate_of_the_k_sum's_error_in_the_conductance_percent": 0.7}, "PBEsol": {"specific_resistance_fOhm_m2": 0.55, "conductance_per_fOhm_m2": 0.8972, "perfect_crystal's_ballistic_conductance_per_fOhm_m2": 1.77, "percent_of_channels_reflected": 49.3, "program's_estimate_of_the_k_sum's_error_in_the_conductance_percent": 0.8}, "LAK": {"specific_resistance_fOhm_m2": 0.639, "conductance_per_fOhm_m2": 0.7997, "perfect_crystal's_ballistic_conductance_per_fOhm_m2": 1.64, "percent_of_channels_reflected": 51.1, "program's_estimate_of_the_k_sum's_error_in_the_conductance_percent": 0.7}, "PBEsol+SOC": {"specific_resistance_fOhm_m2": 0.563, "conductance_per_fOhm_m2": 0.8835, "perfect_crystal's_ballistic_conductance_per_fOhm_m2": 1.76, "percent_of_channels_reflected": 49.8, "program's_estimate_of_the_k_sum's_error_in_the_conductance_percent": 0.8}}, "range_across_methods_as_percent_of_their_mean": 15.3, "resistivity_that_one_such_boundary_across_a_line_every_10_nm_would_add_uOhm_cm": {"r²SCAN": 5.86, "PBEsol": 5.5, "LAK": 6.39, "PBEsol+SOC": 5.63}, "copper_calculated_likewise": {"boundary": "Σ5 (210)[001] symmetric tilt boundary", "specific_resistance_fOhm_m2": {"r²SCAN": 0.142, "PBEsol": 0.14, "LAK": 0.146}, "this_boundary's_over_that": {"r²SCAN": 4.1, "PBEsol": 3.9, "LAK": 4.4}}, "the_boundary": {"about": "In r²SCAN, for the clean boundary in the periodic bicrystal. A bond joins atoms within 3.99 Å. An atom is disturbed if its neighbours lie, as a root mean square, over a tenth of the shortest bond from their places in either grain. The grains are distorted even in their middles, so the bicrystal's two boundaries interact. ", "lattice_constants_A": [3.305, 3.305, 3.305], "energy_J_m2": 1.055, "excess_volume_A3_per_A2": 0.06, "repeat's_area_A2": 58.3, "the_boundary's_plane_is": "no mirror or glide plane", "disturbed_atoms_per_nm2": 24.0, "net_bonds_missing_per_nm2": 0.0, "shortest_distances_A": {"bicrystal": {"Ta–Ta": 2.56}, "bulk": {"Ta–Ta": 2.86}}}, "its_electrons": {"method": "r²SCAN", "percent_reflected_at_0.15_eV_below_the_Fermi_level_at_it_and_0.15_eV_above": [51, 50, 51], "least_and_most_Bader_charge_e": {"between_the_crystals": {"Ta": [-0.26, 0.17]}, "in_the_lower_crystal": {"Ta": 0.0}}}, "structure": {"repeat_in_the_plane_A": [[4.6737, 0.0, 0.0], [-2.3369, 12.4754, 0.0]], "lower_crystal": {"fills_the_heights_below_A": 0.978, "vectors_A": [[-4.6737, 0.0, 0.0], [2.3369, -12.4754, 0.0], [0.0, 2.8453, 0.3095]], "atoms_A": [["Ta", 2.337, 2.51, 7.014]]}, "atoms_between_A": [["Ta", 0.0, 10.812, 1.136], ["Ta", 2.337, 1.181, 1.444], ["Ta", 2.337, 4.04, 1.744], ["Ta", 2.337, 6.891, 2.067], ["Ta", 2.337, 9.728, 2.396], ["Ta", 0.0, 0.096, 2.685], ["Ta", 0.0, 2.953, 2.975], ["Ta", 0.0, 5.802, 3.302], ["Ta", 0.0, 8.626, 3.651], ["Ta", 0.0, 11.459, 3.928], ["Ta", 2.337, 1.843, 4.204], ["Ta", 2.337, 4.718, 4.521], ["Ta", 2.337, 7.543, 4.887], ["Ta", 2.337, 10.363, 5.192], ["Ta", 0.0, 0.732, 5.447], ["Ta", 0.0, 3.611, 5.707], ["Ta", 0.0, 6.478, 6.109], ["Ta", 0.0, 9.281, 6.471], ["Ta", 0.0, 12.105, 6.694], ["Ta", 2.337, 2.494, 6.929], ["Ta", 2.337, 5.407, 7.32], ["Ta", 2.337, 8.197, 7.747], ["Ta", 2.337, 11.015, 7.984], ["Ta", 0.0, 1.37, 8.182], ["Ta", 0.0, 4.261, 8.382], ["Ta", 0.0, 7.152, 9.0], ["Ta", 0.0, 9.918, 9.329], ["Ta", 2.337, 0.254, 9.445], ["Ta", 2.337, 3.135, 9.63], ["Ta", 2.337, 6.144, 10.252], ["Ta", 2.337, 8.908, 10.641], ["Ta", 2.337, 11.665, 10.778], ["Ta", 0.0, 1.984, 10.887], ["Ta", 0.0, 4.806, 10.928], ["Ta", 0.0, 7.89, 11.887], ["Ta", 0.0, 10.661, 12.121], ["Ta", 2.337, 0.966, 12.164], ["Ta", 2.337, 3.86, 12.266], ["Ta", 0.0, 5.595, 13.363], ["Ta", 2.337, 9.774, 13.523], ["Ta", 0.0, 0.028, 13.539], ["Ta", 0.0, 2.792, 13.544], ["Ta", 2.337, 7.101, 13.862], ["Ta", 2.337, 4.395, 14.88], ["Ta", 2.337, 1.559, 14.91], ["Ta", 0.0, 11.218, 14.959], ["Ta", 0.0, 8.388, 15.028], ["Ta", 0.0, 5.599, 15.962], ["Ta", 0.0, 2.69, 16.265], ["Ta", 2.337, 12.304, 16.35], ["Ta", 2.337, 9.492, 16.429], ["Ta", 2.337, 6.721, 16.965], ["Ta", 2.337, 3.794, 17.498], ["Ta", 2.337, 0.905, 17.637], ["Ta", 0.0, 10.568, 17.76], ["Ta", 0.0, 7.794, 18.12], ["Ta", 0.0, 4.934, 18.652], ["Ta", 0.0, 2.022, 18.919], ["Ta", 2.337, 11.648, 19.083], ["Ta", 2.337, 8.851, 19.328], ["Ta", 2.337, 6.049, 19.796], ["Ta", 2.337, 3.165, 20.154], ["Ta", 2.337, 0.29, 20.379], ["Ta", 0.0, 9.937, 20.599], ["Ta", 0.0, 7.128, 20.994], ["Ta", 0.0, 4.283, 21.374], ["Ta", 0.0, 1.406, 21.653], ["Ta", 2.337, 11.033, 21.884], ["Ta", 2.337, 8.211, 22.209], ["Ta", 2.337, 5.38, 22.58], ["Ta", 2.337, 2.506, 22.891], ["Ta", 0.0, 12.127, 23.147], ["Ta", 0.0, 9.299, 23.436], ["Ta", 0.0, 6.473, 23.789], ["Ta", 0.0, 3.615, 24.114], ["Ta", 0.0, 0.76, 24.399], ["Ta", 2.337, 10.395, 24.685], ["Ta", 2.337, 7.562, 25.018], ["Ta", 2.337, 4.711, 25.349], ["Ta", 2.337, 1.85, 25.658], ["Ta", 0.0, 11.476, 25.941], ["Ta", 0.0, 8.642, 26.261]], "upper_crystal": {"fills_the_heights_above_A": 26.418, "vectors_A": [[4.6737, 0.0, 0.0], [-2.3369, 12.4754, 0.0], [0.0, -2.8453, 0.3095]], "atoms_A": [["Ta", 0.0, 9.965, 20.691]]}}, "notes_on_the_results": {"doubts": ["The bicrystal in which it was searched was distorted even in its grains' middles, so thicker grains may have another form."]}, "run_times": ["r²SCAN relaxation between two leads, in our DFT code (128 atoms): 18 s on one H100.", "r²SCAN transmission in our DFT code (178 atoms): 306 s on one H100.", "PBEsol transmission in our DFT code (178 atoms): 271 s on one H100.", "LAK transmission in our DFT code (178 atoms): 319 s on one H100.", "PBEsol+SOC transmission in our DFT code (178 atoms): 1,548 s on one H100."]}